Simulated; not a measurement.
{"material": "amorphous Hf₀.₈Si₀.₂O₂ on Ge", "family": "amorphous insulators on silicon, germanium and other cubic channels", "design": {"channel": "Ge", "host": "Hf", "guest": "Si", "share": 0.2, "nitrogen": 0}, "what": "one periodic stack of amorphous Hf₀.₈Si₀.₂O₂ and Ge(001), with two interfaces", "formula": "Hf32Ge88O96Si8", "method": "A stack is periodic, with two abrupt interfaces on Ge(001), and has no native oxide, interlayer, hydrogen or fixed charge. The insulator has just enough extra anions to take the electrons of the faces' cut bonds. The insulator was melted and quenched between the faces by the learned potential PET-MAD, with every mass set to 25 u, under restraints that keep the channel whole, its back bonds free of anions, the anions apart and the film unpolarised. Then r²SCAN relaxed it for up to about eight steps at one k-point, with the channel's inner planes held, and lined up the two sides by the potentials at their atoms. The insulator's edges are medians over 6 cells of the glass alone, which PET-MAD quenched and r²SCAN relaxed. They are from PBE0 with 1/ε∞ of exact exchange, in one snapshot of PET-MAD's zero-point and 300 K vibrations. The channel's edges are HSE06's at r²SCAN's lattice, with the valence edge raised as spin–orbit coupling raises r²SCAN's. The code is our DFT code, but for the channel's lattice and spin–orbit shift and the glass's ε∞, which are VASP's.", "check_against_measurements": {"summary": "This method failed its check, against internal photoemission from one group on 12 channels and photoemission from seven groups on silicon. Between channels, a change in the insulator's conduction edge over the channel's valence edge was 0.68 eV off (root mean square), where 0.5 was allowed and predicting no change gives 0.70. A change of insulator was 0.69 eV off for electrons, against 0.64, and 0.87 for holes, against 0.92. Without silica, both were about twice as far off as predicting no change. Against internal photoemission, the conduction edges of insulators other than silica lay 0.5 eV too low on silicon, on average, and 0.5 eV too high on germanium. Barriers for holes were 0.7 eV too high on average, and Al₂O₃'s and HfO₂'s on silicon 0.9 to 2.3 eV too high. Nine of the alloy channels weren't compared, SiGe among them. The channel's gap, which the barrier for electrons subtracts, is unchecked, as are the density, the permittivity and the bonds.", "properties": {}}, "caveats": ["The potential feels no long-range field, and it sets where the ions near the interface end up, and so the interface's dipole. Melting eight pairs again in r²SCAN moved their mean barriers by up to 0.7 eV, and the standard errors leave that out.", "A stack has a gap if r²SCAN gives it over 0.3 eV at its one k-point. The others are averaged in, and the mean is unsound if they are the majority.", "By our own rule, a cell is partly crystallised if its cations' strongest Bragg peak is over half a perfect crystal's. Glassy ones have 0.15 to 0.4 of it, and some lie between.", "The hybrid's gaps of these glasses can miss those of real films by about 2 eV either way. Silica's is 9.9 eV against a measured 8.9 (Afanas'ev and Stesmans, 2000)."], "against_photoemission": "This very pair wasn't compared. In the check's HfO₂ on Ge, the insulator's conduction edge over the channel's valence edge is 0.52 eV above one group's measured value, and the barrier for holes is within 0.1 eV of what follows from that group's gap of the insulator. This design may miss by another amount.", "this_stack": {"electron_barrier_ev": 3.242, "hole_barrier_ev": 2.739, "r2scan_gap_at_one_k_point_ev": 0.614}, "mean_of_all_stacks": {"electron_barrier_ev": 2.839, "hole_barrier_ev": 3.141, "percent_with_a_gap": 90.0}, "partly_crystallised": false, "strongest_bragg_peak_of_the_cations": 0.287, "mean_atom_of_the_channel_faces": {"bonds_to_insulator_anions": 2.062, "bonds_to_insulator_cations": 0.0, "bonds_along_the_face": 0.0, "share_with_under_four_bonds": 0.062}, "largest_force_left_ev_angstrom": 0.898, "quench_ps": 14.1, "structure_from_learned_potential": {"lattice_angstrom": [[11.361, 0.0, 0.0], [0.0, 11.361, 0.0], [0.0, 0.0, 32.273]], "sites_fractional": [["Ge", 0.9879, 0.9917, 0.4541], ["Ge", 0.2662, 0.2623, 0.4391], ["Ge", 0.9708, 0.4883, 0.4421], ["Ge", 0.2772, 0.7803, 0.4457], ["Ge", 0.4856, 0.9831, 0.4327], ["Ge", 0.7843, 0.2536, 0.4448], ["Ge", 0.4829, 0.473, 0.4382], ["Ge", 0.7614, 0.7795, 0.4402], ["Ge", 0.1182, 0.3772, 0.3993], ["Ge", 0.3702, 0.1238, 0.3929], ["Ge", 0.1206, 0.8805, 0.4017], ["Ge", 0.3758, 0.6285, 0.4001], ["Ge", 0.6318, 0.3602, 0.3994], ["Ge", 0.8882, 0.1167, 0.3974], ["Ge", 0.6241, 0.8726, 0.3915], ["Ge", 0.866, 0.6276, 0.3973], ["Ge", 0.0003, 0.2505, 0.3531], ["Ge", 0.2438, 0.9957, 0.3527], ["Ge", 0.0013, 0.7494, 0.3549], ["Ge", 0.2485, 0.5023, 0.3552], ["Ge", 0.502, 0.2489, 0.3524], ["Ge", 0.7523, 0.0036, 0.3524], ["Ge", 0.4979, 0.7445, 0.3519], ["Ge", 0.7453, 0.4966, 0.354], ["Ge", 0.125, 0.125, 0.308], ["Ge", 0.375, 0.375, 0.308], ["Ge", 0.125, 0.625, 0.308], ["Ge", 0.375, 0.875, 0.308], ["Ge", 0.625, 0.125, 0.308], ["Ge", 0.875, 0.375, 0.308], ["Ge", 0.625, 0.625, 0.308], ["Ge", 0.875, 0.875, 0.308], ["Ge", 0.0, 0.0, 0.264], ["Ge", 0.25, 0.25, 0.264], ["Ge", 0.0, 0.5, 0.264], ["Ge", 0.25, 0.75, 0.264], ["Ge", 0.5, 0.0, 0.264], ["Ge", 0.75, 0.25, 0.264], ["Ge", 0.5, 0.5, 0.264], ["Ge", 0.75, 0.75, 0.264], ["Ge", 0.125, 0.375, 0.22], ["Ge", 0.375, 0.125, 0.22], ["Ge", 0.125, 0.875, 0.22], ["Ge", 0.375, 0.625, 0.22], ["Ge", 0.625, 0.375, 0.22], ["Ge", 0.875, 0.125, 0.22], ["Ge", 0.625, 0.875, 0.22], ["Ge", 0.875, 0.625, 0.22], ["Ge", 0.0, 0.25, 0.176], ["Ge", 0.25, 0.0, 0.176], ["Ge", 0.0, 0.75, 0.176], ["Ge", 0.25, 0.5, 0.176], ["Ge", 0.5, 0.25, 0.176], ["Ge", 0.75, 0.0, 0.176], ["Ge", 0.5, 0.75, 0.176], ["Ge", 0.75, 0.5, 0.176], ["Ge", 0.125, 0.125, 0.132], ["Ge", 0.375, 0.375, 0.132], ["Ge", 0.125, 0.625, 0.132], ["Ge", 0.375, 0.875, 0.132], ["Ge", 0.625, 0.125, 0.132], ["Ge", 0.875, 0.375, 0.132], ["Ge", 0.625, 0.625, 0.132], ["Ge", 0.875, 0.875, 0.132], ["Ge", 0.0062, 0.9961, 0.0866], ["Ge", 0.2667, 0.2339, 0.0908], ["Ge", 0.0011, 0.499, 0.0871], ["Ge", 0.2505, 0.75, 0.0861], ["Ge", 0.5048, 0.9996, 0.084], ["Ge", 0.7526, 0.2475, 0.0864], ["Ge", 0.5028, 0.5004, 0.0903], ["Ge", 0.7559, 0.748, 0.085], ["Ge", 0.1479, 0.3681, 0.054], ["Ge", 0.3835, 0.1266, 0.0377], ["Ge", 0.1296, 0.873, 0.0393], ["Ge", 0.3897, 0.6295, 0.0461], ["Ge", 0.6214, 0.3772, 0.0467], ["Ge", 0.8944, 0.132, 0.0428], ["Ge", 0.6405, 0.8837, 0.0387], ["Ge", 0.8903, 0.6316, 0.0399], ["Ge", 0.0653, 0.2289, 0.0048], ["Ge", 0.2561, 0.9956, 0.993], ["Ge", 0.9934, 0.7788, 0.9851], ["Ge", 0.2762, 0.4835, 0.0107], ["Ge", 0.4838, 0.2878, 0.9964], ["Ge", 0.7898, 0.9994, 0.9951], ["Ge", 0.4955, 0.7648, 0.9984], ["Ge", 0.75, 0.4973, 0.0049], ["O", 0.38, 0.4419, 0.8839], ["O", 0.8697, 0.0534, 0.7166], ["O", 0.3741, 0.4732, 0.6372], ["O", 0.3022, 0.179, 0.5892], ["Hf", 0.9969, 0.4233, 0.7613], ["O", 0.4724, 0.0653, 0.706], ["Si", 0.7463, 0.8074, 0.5344], ["O", 0.0456, 0.3317, 0.9623], ["O", 0.1638, 0.5309, 0.8922], ["O", 0.6685, 0.5879, 0.9712], ["Hf", 0.4942, 0.2349, 0.7103], ["O", 0.1291, 0.2424, 0.6648], ["O", 0.7791, 0.1061, 0.9525], ["O", 0.3599, 0.3833, 0.4504], ["Hf", 0.8137, 0.4089, 0.8537], ["Si", 0.5438, 0.4026, 0.5251], ["Hf", 0.5291, 0.3946, 0.8601], ["O", 0.4405, 0.8777, 0.8619], ["Hf", 0.8405, 0.1853, 0.7532], ["O", 0.5389, 0.6471, 0.6688], ["O", 0.9215, 0.4264, 0.9037], ["O", 0.3267, 0.9599, 0.6529], ["Hf", 0.5399, 0.472, 0.6559], ["O", 0.2939, 0.8901, 0.8013], ["O", 0.119, 0.1012, 0.9763], ["Hf", 0.6405, 0.099, 0.5229], ["O", 0.6365, 0.2346, 0.7521], ["Hf", 0.6396, 0.6384, 0.9119], ["O", 0.4785, 0.0299, 0.8009], ["O", 0.8726, 0.3778, 0.4588], ["O", 0.0014, 0.1716, 0.901], ["O", 0.6664, 0.4326, 0.5472], ["Hf", 0.0738, 0.2102, 0.84], ["O", 0.3523, 0.8487, 0.7194], ["O", 0.3684, 0.5932, 0.7357], ["O", 0.3787, 0.8691, 0.9858], ["O", 0.6231, 0.6196, 0.7556], ["O", 0.7734, 0.7234, 0.8892], ["O", 0.1052, 0.82, 0.7453], ["O", 0.6653, 0.4704, 0.8906], ["O", 0.2073, 0.7146, 0.6582], ["Hf", 0.8816, 0.2694, 0.937], ["Si", 0.6999, 0.2227, 0.6202], ["O", 0.5424, 0.8578, 0.6854], ["O", 0.1901, 0.0366, 0.7238], ["Hf", 0.8415, 0.9875, 0.826], ["O", 0.3475, 0.6704, 0.5714], ["O", 0.7663, 0.1879, 0.4927], ["O", 0.5166, 0.8019, 0.7868], ["O", 0.1613, 0.1646, 0.7883], ["Hf", 0.4845, 0.7148, 0.7264], ["O", 0.5452, 0.0059, 0.9329], ["Hf", 0.621, 0.7818, 0.6297], ["O", 0.1714, 0.5554, 0.9802], ["O", 0.9285, 0.9438, 0.882], ["O", 0.1706, 0.4025, 0.7431], ["O", 0.388, 0.8841, 0.4586], ["Hf", 0.1731, 0.8649, 0.6891], ["Si", 0.2478, 0.4465, 0.8645], ["O", 0.9712, 0.3749, 0.8203], ["O", 0.5284, 0.2184, 0.8644], ["O", 0.7029, 0.7492, 0.4894], ["O", 0.8217, 0.3776, 0.7468], ["O", 0.8118, 0.3756, 0.9788], ["Hf", 0.9796, 0.7508, 0.7853], ["Hf", 0.6628, 0.6957, 0.8103], ["Hf", 0.2542, 0.5955, 0.6172], ["Hf", 0.1878, 0.2213, 0.723], ["O", 0.6889, 0.3216, 0.8196], ["O", 0.7545, 0.5381, 0.8136], ["O", 0.8809, 0.875, 0.448], ["Hf", 0.0583, 0.5025, 0.9372], ["O", 0.4257, 0.3885, 0.5539], ["O", 0.1907, 0.3163, 0.8644], ["O", 0.1313, 0.6851, 0.5666], ["O", 0.7343, 0.0511, 0.7812], ["O", 0.3677, 0.2731, 0.754], ["Hf", 0.9769, 0.6279, 0.5429], ["O", 0.01, 0.5601, 0.4883], ["O", 0.5459, 0.4222, 0.7154], ["O", 0.5538, 0.2541, 0.9501], ["O", 0.2658, 0.9889, 0.9349], ["O", 0.8867, 0.7703, 0.5371], ["O", 0.5987, 0.2816, 0.6532], ["Hf", 0.422, 0.9002, 0.9212], ["Hf", 0.3757, 0.2255, 0.5334], ["Hf", 0.8706, 0.9854, 0.6621], ["O", 0.2666, 0.8851, 0.5598], ["O", 0.7252, 0.948, 0.5342], ["O", 0.8066, 0.8067, 0.8036], ["Hf", 0.2478, 0.3099, 0.6295], ["O", 0.8663, 0.8735, 0.9741], ["Si", 0.7521, 0.4566, 0.5866], ["O", 0.0154, 0.7127, 0.8434], ["O", 0.4523, 0.0681, 0.5405], ["O", 0.2393, 0.7316, 0.4963], ["O", 0.3459, 0.2697, 0.6784], ["Hf", 0.335, 0.4484, 0.7666], ["O", 0.5114, 0.7462, 0.9413], ["O", 0.7864, 0.3316, 0.6072], ["O", 0.8699, 0.5258, 0.5729], ["O", 0.9658, 0.6556, 0.9451], ["O", 0.3693, 0.388, 0.9811], ["O", 0.6929, 0.0514, 0.8581], ["O", 0.0032, 0.2513, 0.7376], ["O", 0.2524, 0.2093, 0.49], ["O", 0.7845, 0.1219, 0.639], ["Si", 0.4315, 0.8988, 0.8121], ["O", 0.0653, 0.8475, 0.9359], ["Hf", 0.9417, 0.7715, 0.8936], ["O", 0.6731, 0.5266, 0.6207], ["Hf", 0.0855, 0.0179, 0.9118], ["O", 0.5142, 0.901, 0.6047], ["O", 0.9719, 0.5958, 0.7579], ["O", 0.4977, 0.4354, 0.801], ["Hf", 0.6347, 0.1424, 0.911], ["O", 0.9126, 0.1499, 0.8119], ["O", 0.768, 0.2625, 0.8911], ["O", 0.5324, 0.5026, 0.4888], ["O", 0.6339, 0.1729, 0.58], ["O", 0.1425, 0.0437, 0.8554], ["Hf", 0.6056, 0.1406, 0.8102], ["Hf", 0.6597, 0.4317, 0.7665], ["O", 0.0345, 0.9256, 0.659], ["Si", 0.2519, 0.7485, 0.5463], ["O", 0.2553, 0.4961, 0.8176], ["Hf", 0.3745, 0.9879, 0.5902], ["O", 0.5606, 0.6511, 0.8565], ["O", 0.6793, 0.7451, 0.5726], ["O", 0.9954, 0.9332, 0.7986], ["O", 0.1626, 0.4519, 0.6074], ["Hf", 0.1597, 0.9838, 0.7835], ["O", 0.5386, 0.2674, 0.5058], ["Si", 0.4264, 0.9408, 0.6899], ["O", 0.766, 0.8516, 0.6509], ["O", 0.5776, 0.0492, 0.4673]]}, "structure_after_r2scan": {"lattice_angstrom": [[11.361, 0.0, 0.0], [0.0, 11.361, 0.0], [0.0, 0.0, 32.273]], "sites_fractional": [["Ge", 0.9697, 0.9853, 0.4618], ["Ge", 0.2568, 0.2639, 0.4368], ["Ge", 0.96, 0.4861, 0.4431], ["Ge", 0.264, 0.7874, 0.4445], ["Ge", 0.4753, 0.9841, 0.4323], ["Ge", 0.7752, 0.2488, 0.4464], ["Ge", 0.474, 0.4757, 0.4399], ["Ge", 0.7456, 0.7776, 0.4411], ["Ge", 0.1104, 0.3797, 0.399], ["Ge", 0.3635, 0.1251, 0.3923], ["Ge", 0.1069, 0.8901, 0.4002], ["Ge", 0.369, 0.6313, 0.3995], ["Ge", 0.6262, 0.3627, 0.3999], ["Ge", 0.8862, 0.1122, 0.3979], ["Ge", 0.6168, 0.8752, 0.3915], ["Ge", 0.8588, 0.6286, 0.3985], ["Ge", 0.9961, 0.2483, 0.3534], ["Ge", 0.2408, 0.9938, 0.352], ["Ge", 0.9978, 0.7492, 0.3553], ["Ge", 0.2455, 0.5009, 0.3551], ["Ge", 0.4997, 0.2479, 0.3528], ["Ge", 0.7508, 0.0022, 0.3528], ["Ge", 0.4953, 0.7442, 0.3516], ["Ge", 0.744, 0.4954, 0.354], ["Ge", 0.125, 0.125, 0.308], ["Ge", 0.375, 0.375, 0.308], ["Ge", 0.125, 0.625, 0.308], ["Ge", 0.375, 0.875, 0.308], ["Ge", 0.625, 0.125, 0.308], ["Ge", 0.875, 0.375, 0.308], ["Ge", 0.625, 0.625, 0.308], ["Ge", 0.875, 0.875, 0.308], ["Ge", 0.0, 0.0, 0.264], ["Ge", 0.25, 0.25, 0.264], ["Ge", 0.0, 0.5, 0.264], ["Ge", 0.25, 0.75, 0.264], ["Ge", 0.5, 0.0, 0.264], ["Ge", 0.75, 0.25, 0.264], ["Ge", 0.5, 0.5, 0.264], ["Ge", 0.75, 0.75, 0.264], ["Ge", 0.125, 0.375, 0.22], ["Ge", 0.375, 0.125, 0.22], ["Ge", 0.125, 0.875, 0.22], ["Ge", 0.375, 0.625, 0.22], ["Ge", 0.625, 0.375, 0.22], ["Ge", 0.875, 0.125, 0.22], ["Ge", 0.625, 0.875, 0.22], ["Ge", 0.875, 0.625, 0.22], ["Ge", 0.0, 0.25, 0.176], ["Ge", 0.25, 0.0, 0.176], ["Ge", 0.0, 0.75, 0.176], ["Ge", 0.25, 0.5, 0.176], ["Ge", 0.5, 0.25, 0.176], ["Ge", 0.75, 0.0, 0.176], ["Ge", 0.5, 0.75, 0.176], ["Ge", 0.75, 0.5, 0.176], ["Ge", 0.125, 0.125, 0.132], ["Ge", 0.375, 0.375, 0.132], ["Ge", 0.125, 0.625, 0.132], ["Ge", 0.375, 0.875, 0.132], ["Ge", 0.625, 0.125, 0.132], ["Ge", 0.875, 0.375, 0.132], ["Ge", 0.625, 0.625, 0.132], ["Ge", 0.875, 0.875, 0.132], ["Ge", 0.0018, 0.9992, 0.0868], ["Ge", 0.2618, 0.2374, 0.0908], ["Ge", 0.9967, 0.5026, 0.0875], ["Ge", 0.2457, 0.7535, 0.0865], ["Ge", 0.4992, 0.002, 0.0846], ["Ge", 0.748, 0.2509, 0.0874], ["Ge", 0.4974, 0.5038, 0.0908], ["Ge", 0.7514, 0.7508, 0.0852], ["Ge", 0.138, 0.3685, 0.0539], ["Ge", 0.3743, 0.1263, 0.0376], ["Ge", 0.1202, 0.8739, 0.0391], ["Ge", 0.3784, 0.6282, 0.0461], ["Ge", 0.6138, 0.3777, 0.048], ["Ge", 0.8838, 0.1336, 0.0433], ["Ge", 0.6297, 0.8836, 0.039], ["Ge", 0.881, 0.631, 0.0396], ["Ge", 0.0499, 0.2321, 0.0052], ["Ge", 0.2411, 0.9992, 0.994], ["Ge", 0.9795, 0.7799, 0.987], ["Ge", 0.2649, 0.4821, 0.0104], ["Ge", 0.4744, 0.2882, 0.999], ["Ge", 0.7765, 0.0012, 0.9967], ["Ge", 0.4796, 0.7689, 0.0003], ["Ge", 0.7379, 0.4989, 0.0063], ["O", 0.3524, 0.4403, 0.8833], ["O", 0.8241, 0.0613, 0.7119], ["O", 0.3325, 0.508, 0.6361], ["O", 0.2802, 0.1837, 0.5874], ["Hf", 0.9605, 0.4248, 0.7624], ["O", 0.4253, 0.0709, 0.7035], ["Si", 0.7104, 0.8021, 0.5344], ["O", 0.0269, 0.332, 0.9626], ["O", 0.1384, 0.5355, 0.8911], ["O", 0.6556, 0.5861, 0.9719], ["Hf", 0.485, 0.2321, 0.7042], ["O", 0.1559, 0.2639, 0.6677], ["O", 0.7613, 0.105, 0.9536], ["O", 0.3517, 0.3835, 0.4475], ["Hf", 0.784, 0.4096, 0.8553], ["Si", 0.5261, 0.4016, 0.527], ["Hf", 0.5006, 0.3897, 0.8599], ["O", 0.4161, 0.8806, 0.8628], ["Hf", 0.8068, 0.1844, 0.7524], ["O", 0.5104, 0.6513, 0.6687], ["O", 0.8971, 0.4283, 0.9046], ["O", 0.2887, 0.956, 0.6515], ["Hf", 0.4959, 0.4755, 0.6557], ["O", 0.2672, 0.8891, 0.8023], ["O", 0.1043, 0.1044, 0.9775], ["Hf", 0.6201, 0.0984, 0.5239], ["O", 0.6037, 0.2321, 0.7541], ["Hf", 0.6185, 0.6371, 0.9133], ["O", 0.4505, 0.0317, 0.8015], ["O", 0.8669, 0.3703, 0.4585], ["O", 0.9816, 0.1727, 0.9022], ["O", 0.6534, 0.4265, 0.5465], ["Hf", 0.0441, 0.2112, 0.841], ["O", 0.3187, 0.8488, 0.7191], ["O", 0.3421, 0.5907, 0.7333], ["O", 0.3618, 0.87, 0.9877], ["O", 0.5889, 0.6189, 0.7561], ["O", 0.7568, 0.7189, 0.8937], ["O", 0.077, 0.8176, 0.747], ["O", 0.634, 0.4692, 0.8909], ["O", 0.162, 0.7157, 0.6586], ["Hf", 0.8614, 0.2706, 0.9378], ["Si", 0.6956, 0.2084, 0.6193], ["O", 0.5079, 0.8632, 0.6853], ["O", 0.1537, 0.0376, 0.7253], ["Hf", 0.8159, 0.9876, 0.8272], ["O", 0.3133, 0.6856, 0.5702], ["O", 0.7521, 0.1845, 0.4941], ["O", 0.4881, 0.8041, 0.787], ["O", 0.1365, 0.1642, 0.7907], ["Hf", 0.4553, 0.7172, 0.7258], ["O", 0.5244, 0.0046, 0.9348], ["Hf", 0.5831, 0.7865, 0.629], ["O", 0.161, 0.5476, 0.978], ["O", 0.9069, 0.9438, 0.8833], ["O", 0.1335, 0.4044, 0.7482], ["O", 0.3758, 0.8874, 0.4582], ["Hf", 0.1407, 0.8636, 0.6903], ["Si", 0.2215, 0.4518, 0.8629], ["O", 0.9392, 0.3737, 0.8211], ["O", 0.5037, 0.2151, 0.8668], ["O", 0.6714, 0.7493, 0.4881], ["O", 0.7885, 0.3744, 0.7477], ["O", 0.7989, 0.3744, 0.9813], ["Hf", 0.9512, 0.7514, 0.7869], ["Hf", 0.6341, 0.6973, 0.8099], ["Hf", 0.208, 0.6104, 0.6133], ["Hf", 0.1512, 0.2215, 0.7271], ["O", 0.6595, 0.3213, 0.8212], ["O", 0.722, 0.5382, 0.8145], ["O", 0.861, 0.8763, 0.4519], ["Hf", 0.0386, 0.5022, 0.9373], ["O", 0.4094, 0.3859, 0.557], ["O", 0.161, 0.3227, 0.862], ["O", 0.097, 0.7004, 0.5638], ["O", 0.7082, 0.0501, 0.7823], ["O", 0.3275, 0.2818, 0.7393], ["Hf", 0.9454, 0.6251, 0.5443], ["O", 0.9854, 0.5568, 0.4908], ["O", 0.5324, 0.4204, 0.7132], ["O", 0.5422, 0.2542, 0.9524], ["O", 0.2482, 0.9889, 0.9363], ["O", 0.8499, 0.7623, 0.5372], ["O", 0.6171, 0.2344, 0.661], ["Hf", 0.4027, 0.8977, 0.9225], ["Hf", 0.357, 0.2249, 0.5319], ["Hf", 0.841, 0.9768, 0.6601], ["O", 0.2327, 0.8993, 0.557], ["O", 0.6953, 0.9436, 0.535], ["O", 0.7784, 0.8072, 0.8052], ["Hf", 0.2478, 0.3326, 0.6242], ["O", 0.851, 0.8736, 0.9771], ["Si", 0.7282, 0.4485, 0.5887], ["O", 0.991, 0.716, 0.8447], ["O", 0.4311, 0.0693, 0.5399], ["O", 0.2134, 0.7417, 0.4939], ["O", 0.3964, 0.3115, 0.658], ["Hf", 0.3037, 0.4486, 0.7643], ["O", 0.4943, 0.7463, 0.9436], ["O", 0.7728, 0.326, 0.6083], ["O", 0.8418, 0.5294, 0.5783], ["O", 0.9526, 0.6565, 0.9471], ["O", 0.3628, 0.3891, 0.9825], ["O", 0.6684, 0.0497, 0.8594], ["O", 0.971, 0.2508, 0.737], ["O", 0.2374, 0.2106, 0.4875], ["O", 0.7917, 0.104, 0.6247], ["Si", 0.4045, 0.9001, 0.813], ["O", 0.047, 0.8506, 0.9379], ["Hf", 0.9224, 0.7723, 0.896], ["O", 0.6336, 0.5043, 0.6208], ["Hf", 0.0661, 0.0189, 0.9127], ["O", 0.4802, 0.9094, 0.6047], ["O", 0.9352, 0.5963, 0.7602], ["O", 0.4636, 0.4222, 0.7998], ["Hf", 0.6141, 0.1402, 0.9126], ["O", 0.8862, 0.149, 0.8118], ["O", 0.746, 0.2622, 0.8924], ["O", 0.5121, 0.504, 0.4916], ["O", 0.6137, 0.1761, 0.5802], ["O", 0.119, 0.043, 0.8561], ["Hf", 0.5795, 0.1395, 0.8117], ["Hf", 0.6279, 0.4317, 0.7668], ["O", 0.0038, 0.923, 0.6599], ["Si", 0.2199, 0.7621, 0.5439], ["O", 0.2349, 0.5033, 0.8167], ["Hf", 0.3416, 0.9963, 0.5895], ["O", 0.5398, 0.6606, 0.8582], ["O", 0.6392, 0.7418, 0.5721], ["O", 0.9675, 0.934, 0.7992], ["O", 0.1364, 0.4559, 0.6009], ["Hf", 0.1323, 0.9828, 0.785], ["O", 0.5193, 0.2694, 0.5056], ["Si", 0.3885, 0.9423, 0.6887], ["O", 0.7311, 0.8461, 0.6502], ["O", 0.5628, 0.0545, 0.4671]]}, "definitions": "The barrier for holes is the channel's valence edge less the insulator's, and that for electrons is the insulator's conduction edge less the channel's. By our own rule, the glass's valence edge passes over one filled level for every 20 anions, which in oxides usually puts it 0.2 to 0.7 eV under the highest, and with nitrogen can put it further. Its conduction edge passes over up to as many empty levels that are spread over fewer than ten atoms.", "run_times": ["r²SCAN and HSE06 on the channel's crystal in our DFT code (8 atoms): 44 s on 16 vCPUs (Intel Xeon).", "melt, quench and vibrations of the glass with PET-MAD, 6 runs (105 atoms): 2,193 to 2,435 s each on 4 vCPUs (AMD EPYC).", "r²SCAN relaxation of the glass in our DFT code, 6 runs (105 atoms): 224 to 977 s each on 16 vCPUs (AMD EPYC, Intel Xeon).", "levels of the glass in our DFT code, once with HSE06 and twice with dielectric-dependent PBE0, 6 runs (105 atoms): 405 to 776 s each on 16 vCPUs (AMD EPYC, Intel Xeon).", "melt and quench of the insulator on the channel with PET-MAD, 10 runs (224 atoms): 587 to 1,553 s each on 16 vCPUs (AMD EPYC, Intel Xeon).", "r²SCAN relaxation of the stack in our DFT code, 10 runs (224 atoms): 301 to 826 s each on 16 vCPUs (AMD EPYC, Intel Xeon)."]}